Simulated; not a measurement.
{"formula": "ScAl", "space_group": "Pm-3m", "property": "relaxed structure and ground state", "method": {"name": "BEEF-vdW", "program": "VASP 6.6.1", "in_general": "The crystal is relaxed with density functional theory in VASP, a plane-wave PAW code, using BEEF-vdW, a nonlocal van der Waals functional that was trained on molecules, solids and surfaces, with spin. DFT starts from a learned potential's guess (PET-MAD or PET-OMat) where that lies near the starting structure, and from the starting structure too where the guess goes far. A few collinear magnetic orders are tried wherever a moment survives, and the relaxation keeps the starting symmetry unless such an order lowers it. All this is at 0 K, for perfectly ordered crystals, without zero-point energy, spin–orbit coupling or a Hubbard U. VASP gives the energies, forces and stresses, and our own optimiser moves the atoms and the cell, with the stress corrected for the finite cutoff."}, "values": {"volume_Å3_per_atom": 19.14, "density_g_per_cm3": 3.12, "formation_energy_eV_per_atom": -0.453, "band_gap_eV": 0.0, "magnetic_order": "none"}, "structure": {"cell": {"a": 3.37}, "sites": [["Sc", "1a", 0, 0, 0], ["Al", "1b", 0.5, 0.5, 0.5]], "relaxed_in": "BEEF-vdW", "starting_structure": "a calculated one from the Materials Project", "before_relaxation": {"space_group": "Pm-3m", "cell": {"a": 3.37}, "sites": [["Sc", "1a", 0, 0, 0], ["Al", "1b", 0.5, 0.5, 0.5]]}}, "notes_on_the_results": {"notes": ["Relaxed ScAl: space group Pm-3m, 2 atoms in the primitive cell, 19.14 Å³ per atom, 3.12 g/cm³", "Neighbours: Sc has 8 Al at 2.92 Å and 6 Sc at 3.37 Å. Al has 8 Sc at 2.92 Å [cube]. The shortest Al–Al distance is 3.37 Å.", "Formation energy: −0.453 eV per atom, from hcp Sc (space group P6_3/mmc, ferromagnetic in BEEF-vdW, unlike the real metal) and fcc Al (space group Fm-3m).", "Magnetism: no moments. No lower state came from starting with parallel spins.", "Band gap (BEEF-vdW): none, so it is a metal. The density of states at the Fermi level, averaged over about 0.1 eV, is 0.39 per eV per atom."]}, "run_times": {"this_calculation": ["VASP, BEEF-vdW single point, 3 runs (2 atoms, light settings): from 15 s (11×11×11 k-mesh) to 28 s (11×11×11 k-mesh, spin-polarised) on 16 vCPUs (AMD EPYC), summing to 62 s.", "The learned potential PET-OMat, finite-difference Hessian to precondition DFT's relaxation, 2 runs (2 atoms): 8 to 9 s each on 4 vCPUs (AMD EPYC).", "VASP, BEEF-vdW relaxation, 2 runs (2 atoms, 3 steps): 40 s (1,372 k-points) and 45 s (2,916 k-points) on 16 vCPUs.", "VASP, BEEF-vdW single point with band energies (2 atoms, 1,024 k-points, bands at 118 k-points): 22 s on 16 vCPUs (AMD EPYC).", "Together these used 46 vCPU-minutes."]}}